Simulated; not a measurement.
{"formula": "MgNiAu2", "space_group": "P4/mmm", "property": "optical response and colour of a metal", "method": {"name": "r²SCAN", "program": "dft", "known_error": "In our tests on 21 metals, its reflectance near 633 nm missed the measured one by 4 percentage points in the median, but by 19 to 28 in copper, TiN and AuAl₂, and in an earlier test by 38 in VN."}, "notes": ["The spectrum is that of independent particles, without local fields or spin–orbit coupling. The free electrons' damping isn't calculated, but taken as 0.1 eV. The transitions between bands are smeared by 0.1 eV, and their lifetimes, which would smooth peaks and dips, are left out.", "A reflectance is a flat surface's at normal incidence, and the colour is that of its mirror reflection in daylight. They and ε are means over polarisations. The film is free-standing and has that mean ε, and the sunlight is AM1.5G. The sphere is far smaller than the wavelength, and a value for a range is a mean over photon energy.", "r²SCAN puts the filled d bands of Au too high, so any transitions from them begin too low, in a true metal by some tenths of an eV.", "The lowest plasmon is taken as the first energy at which ε₁ rises through zero with an ε₂ under 2, or under 5 if that zero is sharp."], "values": {"unscreened_plasma_energy_of_free_electrons_eV": 5.19, "least_unscreened_plasma_energy_over_polarisations_eV": 3.92, "polarisation_of_plasmon_and_onset": "across c", "lowest_plasmon_eV": null, "interband_onset_eV": null, "reflectance_percent": {"450 nm": 59, "550 nm": 62, "633 nm": 60, "650 nm": 61}, "permittivity_at_633_nm": {"ε1": -5.2, "ε2": 22}, "interband_ε2": {"0.5 eV": 47, "0.75 eV": 32, "1 eV": 41, "1.25 eV": 40, "1.5 eV": 27, "2 eV": 21, "3 eV": 13, "5 eV": 5.0}, "plasmonic_quality_−ε1/ε2_at_633_nm": 0.24, "colour_CIELAB": {"L*": 82, "a*": -2, "b*": 1, "C*": 2}, "sunlight_absorbed_by_an_opaque_piece_percent": 35, "daylight_through_a_10_nm_film_percent": 20, "width_of_hyperbolic_range_eV": 0.0, "absorption_of_a_small_sphere_in_water_um2_per_um3": {"400 to 700 nm": 15, "700 to 1350 nm": 4.4}, "mean_interband_ε2_from_800_to_2500_nm": 36}, "structure": {"cell": {"a": 4.03, "c": 3.755}, "sites": [["Mg", "1a", 0, 0, 0], ["Ni", "1c", 0.5, 0.5, 0], ["Au", "2e", 0, 0.5, 0.5]], "relaxed_in": "r²SCAN", "starting_structure": "a calculated one from the Alexandria database"}, "ground_state": {"method": "r²SCAN", "program": "dft", "energy_above_hull_meV_per_atom": 52, "magnetic_order": "none"}, "notes_on_the_results": {"notes": ["The free electrons' plasma energy is 5.19 eV (5.7 across c and 3.9 along c). The plasmon is given for light polarised across c, where the crystal conducts best. That polarisation's ε₁ first rises through zero at 8.45 eV, but with an ε₂ of 2.6 that is too damped to count as a plasmon. With such a loss a zero counts only if its width is under a fifth of its energy, and this one's width is more than that energy. That polarisation has no plasmon up to 24 eV.", "Up to 8 eV, the mean ε₂ of the transitions between bands has a local peak of 42 at 1.1 eV. For light polarised across c, the ε₂ of the transitions between bands is already over 1 at 0.3 eV, the lowest energy that is looked at, so no onset is given.", "At 633 nm, depending on the polarisation, it reflects 61% across c and 59% along c, a contrast of 2 points.", "The absorption of a small sphere of it in water has no strong, clear peak between 0.5 and 5 eV, but rises to 98 μm² per μm³ by 5 eV. The sphere's plasmon needs ε₁ near −3.5 and a small ε₂.", "From 0.50 eV to 1.26 eV, ε₁ is negative for one polarisation and positive for another. But to count as hyperbolic it has to be larger in size than ε₂ in both, and no such range is 0.05 eV wide. Within that stretch it comes nearest at 0.73 eV, where ε is −49 + 39i across c and 30 + 37i along c."]}, "run_times": {"this_property": ["r²SCAN single point with independent-particle optics (4 atoms, 972 k-points, 60 bands, k·p interpolation between the k-points): 59 s on 4 vCPUs (AMD EPYC)."]}}